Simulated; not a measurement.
{"formula": "CsFeOsO6", "space_group": "P312", "property": "effective masses", "method": {"name": "r²SCAN+U without spin–orbit coupling or phonons, as the bare bands' conductivity masses, averaged over each edge's carriers at 300 K", "program": "The DFT code and BoltzTraP2 26.3.1"}, "notes": ["A carrier's mass is the harmonic mean over directions.", "The distance to the next band is the least at one k-point, among the states within 0.1 eV of the edge.", "The masses are averaged over magnetic domains.", "Spin–orbit coupling on its heavy atoms can change the masses markedly.", "The moments are held in their order, which a real crystal may have lost at 300 K. Another order, even of nearly the same energy, can halve or double a heavy mass.", "Values are capped at 50 mₑ. A heavier mass is only rough, and the interpolation's noise can make it far too light.", "These masses can depend strongly on the U, and with the same U two codes differed by a quarter in one of our tests. Real carriers in such a crystal may hop as small polarons, which are left out.", "The remaining notes are on the crystal's structure and ground state.", "In our tests on oxides, the gap in r²SCAN with a U missed measured ones by 0.5 eV on average, and was about as often too wide as too narrow.", "r²SCAN+U can choose the wrong magnetic order, or give one to a crystal that really has none."], "caution": "Some of these results are doubtful; see the notes after them.", "values": {"electron_mass_mₑ": 1.8, "electron_masses_by_direction_mₑ": {"in the ab plane": 1.3, "along c": 5.6}, "electron_density_of_states_mass_mₑ": 1.9, "effective_density_of_conduction_states_at_300_K_per_cm3": 6.4e+19, "distance_to_the_next_conduction_band_of_its_spin_eV": 0.28, "hole_mass_mₑ": 7.8, "hole_masses_by_direction_mₑ": {"in the ab plane": 5.3, "along c": "over 50"}, "hole_density_of_states_mass_mₑ": 12, "effective_density_of_valence_states_at_300_K_per_cm3": 1.1e+21, "distance_to_the_next_valence_band_of_its_spin_eV": 0.0}, "structure": {"cell": {"a": 5.245, "c": 6.551}, "sites": [["Cs", "1a", 0, 0, 0], ["Fe", "1d", "1/3", "2/3", 0.5], ["Os", "1f", "2/3", "1/3", 0.5], ["O", "6l", 0.4164, 0.0221, 0.6654]], "relaxed_in": "r²SCAN+U (U = 2.5 eV on Fe)", "starting_structure": "a calculated one from the Alexandria database"}, "ground_state": {"method": "r²SCAN+U", "program": "dft", "energy_above_hull_meV_per_atom": 124, "magnetic_order": "antiferromagnetic"}, "notes_on_the_results": {"notes": ["Holes: 5.34 mₑ in the ab plane and 110 along c, with a harmonic mean of 7.81. Their density-of-states mass, with all bands and valleys, is 12.3 mₑ. At the edge's own wavevector, the next band of its spin lies 0.19 eV lower. Among the states within 0.1 eV of the edge, that vertical distance falls to zero.", "The gap of these bands, 0.76 eV, is well under HSE06's, 1.69, but HSE06 can overstate the gaps of such compounds, so either may be the nearer.", "The magnetic cell is twice as large as the crystal's primitive cell. That folds the bands, so the next band can be the same one, brought from another wavevector."], "on_the_method": {"known_error": "We have no test on magnets or on bands as narrow as its holes', whose masses depend strongly on the functional and the U, and whose real carriers often hop as small polarons."}}, "run_times": {"this_property": ["r²SCAN+U single point with band energies, 7 runs (18 atoms, 162 k-points, spin-polarised): from 17 s (bands at 9 k-points) to 5.5 min (bands at 320 k-points) on 16 vCPUs, summing to 14 min.", "BoltzTraP2, band interpolation and Boltzmann transport (18 atoms, 8 bands, 574 irreducible k-points): 31 s on 4 vCPUs (AMD EPYC).", "Together these used 3.8 vCPU-hours."]}}